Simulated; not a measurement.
{"formula": "Cs2BaU2O7", "space_group": "I4/mmm", "property": "relaxed structure and formation energy", "method": {"name": "r²SCAN+U (U = 1 eV on uranium)", "program": "dft", "known_error": "On oxides and halides of Ce and uranium in our tests, it missed measured formation enthalpies by 0.04 eV per atom on average."}, "notes": ["A learned potential took the relaxation's first steps, and DFT finished it. No distortion of lower symmetry was looked for, except any that an order of spins or orbitals brings, so the crystal may be unstable against one.", "The values with spin–orbit coupling rest on a further run, with no atom moved and the spins started along c. All the others leave it out.", "The hull is built from a list of measured and predicted phases of these elements, in the same method. Most of those were relaxed by a learned potential and then loosely by DFT, which in a few left the potential's cell as it was.", "The energies of the metals with a U, and of O₂, F₂ and Cl₂, each have a shift that is fitted to measured formation enthalpies.", "A label such as O1 counts that element's sites, in the structure's order.", "The formation energy is relative to bcc Cs, bcc Ba, uranium's fitted energy and O₂'s fitted energy.", "Our list of phases has no other structure of this formula, so none was compared.", "The moments on uranium are the spins alone, without the orbital moment, which opposes the spin and is usually as large or larger. The real moments on uranium, and their order, may be quite different, or they may vanish.", "Uranium has no stable isotope, so this crystal is radioactive.", "Its gap is called direct or indirect in the zone of the magnetic cell, which is twice as large as the crystal's primitive cell and folds its bands.", "The formation energy isn't corrected for spin–orbit coupling.", "In our tests on UO₂, CeO₂ and CeF₃, the gap in r²SCAN+U was about 1 to 3 eV too narrow (against the measured gaps in Chen and Kaltsoyannis, J. Phys. Chem. C 126, 11426, 2022; Lukens et al., Chemical Science, 2023; and Itoh et al., Journal of Luminescence, 2009).", "With spin–orbit coupling a gap in r²SCAN+U is usually too narrow, so it needn't be nearer the real one than the gap without.", "r²SCAN+U can choose the wrong magnetic order, or give one to a crystal that really has none."], "caution": "Some of these results are doubtful; see the notes after them.", "structure": {"cell": {"a": 4.405, "c": 23.786}, "sites": [["Cs", "4e", 0, 0, 0.1928], ["Ba", "2a", 0, 0, 0], ["U", "4e", 0, 0, 0.4082], ["O", "2b", 0, 0, 0.5], ["O", "4e", 0, 0, 0.3249], ["O", "8g", 0, 0.5, 0.0829]], "relaxed_in": "r²SCAN+U (U = 1 eV on uranium)", "before_relaxation": {"source": "a calculated one from the Alexandria database", "space_group": "I4/mmm", "cell": {"a": 4.428, "c": 24.109}, "sites": [["Cs", "4e", 0, 0, 0.192], ["Ba", "2a", 0, 0, 0], ["U", "4e", 0, 0, 0.4089], ["O", "2b", 0, 0, 0.5], ["O", "4e", 0, 0, 0.3262], ["O", "8g", 0, 0.5, 0.0828]]}}, "values": {"formation_energy_eV_per_atom": -3.165, "energy_above_hull_meV_per_atom": 0, "band_gap_eV": 2.43, "gap_is_direct": false, "least_direct_gap_eV": 2.44, "density_g_per_cm3": 7.13, "volume_Å3_per_atom": 19.23, "magnetic_order": "antiferromagnetic", "kind_of_order_is_decided_in_this_method": true, "net_moment_μB_per_formula_unit": 0.0, "band_gap_with_spin_orbit_eV": 2.01, "dimensions_of_bonding": 3, "is_polar": false, "nearest_neighbours_Å": {"U–O": 1.98, "Ba–O": 2.96, "Cs–O": 3.14}, "neighbours": {"Cs": "9 O (5 at 3.14 and 4 at 3.42 Å)", "Ba": "12 O (8 at 2.96 and 4 at 3.11 Å) [BaO₁₂ cuboctahedron]", "U": "6 O (1 at 1.98, 1 at 2.18 and 4 at 2.21 Å) [UO₆ octahedron, uneven bonds, angles 85 to 95°]", "O1": "2 U at 2.18 Å (180° apart) and 4 Ba at 3.11 Å", "O2": "1 U at 1.98 Å and 5 Cs at 3.14 Å", "O3": "2 U at 2.21 Å (169° apart), 2 Ba at 2.96 Å and 2 Cs at 3.42 Å"}, "shortest_distances_of_other_pairs_Å": {"Ba–U": 3.8, "Cs–U": 3.93}, "lowest_mixture_of_other_formulas": [{"formula": "CsUO3", "space_group": "Pm-3m", "share_of_atoms": 0.625, "formation_energy_eV_per_atom": -3.084, "structure_is_from": "the Materials Project"}, {"formula": "CsBa2UO5", "space_group": "Immm", "share_of_atoms": 0.375, "formation_energy_eV_per_atom": -3.094, "structure_is_from": "Alexandria"}], "energy_above_that_mixture_meV_per_atom": -77}, "notes_on_the_results": {"notes": ["Through its 12 O, Ba shares faces with 4 Ba and 8 U, and corners with 4 Ba. Through its 6 O, U shares faces with 4 Ba, and corners with 5 U (U–O–U 169 to 180°). That count leaves out Cs.", "The relaxed crystal is itself among the listed phases, one from Alexandria.", "Occupations of the f shells' natural orbitals, out of 1 for each spin, with U = 1 eV on uranium: U, majority 1.00, 0.30, 0.19 × 2, 0.09 × 2, 0.07 and minority 0.22, 0.15 × 2, 0.09 × 2, 0.06, 0.00. These 5f orbitals are found without spin–orbit coupling, which would mix them, so the real states are combinations of them.", "The electrons with a U may settle in several states, and this is the lowest that a search found in this cell."]}, "run_times": {"relaxation_and_ground_state": ["The learned potential PET-OMat, first guess at the structure, which DFT may not use (12 atoms): 11 s on 4 vCPUs (AMD EPYC).", "r²SCAN+U single point, 16 runs: from 14 s (12 atoms, 49 k-points, light settings) to 94 s (24 atoms, 32 k-points, spin-polarised, light settings) on 4 vCPUs (Intel Xeon), summing to 14 min.", "r²SCAN+U single point, 3 runs (24 atoms, spin-polarised): from 17 s (36 k-points, light settings) to 30 s (100 k-points) on 16 vCPUs, summing to 74 s.", "r²SCAN+U search for the lowest filling of the orbitals, 2 runs (spin-polarised, light settings): 25 s (12 atoms, 25 k-points) and 38 s (24 atoms, 9 k-points) on 4 vCPUs (Intel Xeon).", "r²SCAN+U relaxation (12 atoms, 49 k-points, spin-polarised, 6 steps): 2.0 min on 4 vCPUs (Intel Xeon).", "r²SCAN+U single point with band energies, 3 runs (24 atoms, spin-polarised): from 21 s (24 k-points, bands at 11 k-points) to 42 s (100 k-points, bands at 48 k-points) on 16 vCPUs (AMD EPYC), summing to 1.7 min.", "r²SCAN+U+SOC single point with band energies, 2 runs (24 atoms, 24 k-points): 3.2 min (bands at 11 k-points) and 20 min (with a search for the band edges over many further k-points) on 16 vCPUs (AMD EPYC).", "Together these used 8.1 vCPU-hours."]}}